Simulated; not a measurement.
{"series": "Responses to fields and strains: Hf0.5Zr0.5O2 with n Ca on cation sites and n anion vacancies, in a cell of 32 formula units, as a (111) film at -2% strain", "what_changes": "the number n", "about": "These values are gathered from the members' own records, and the series may have further members that aren't given here. A pair of members is compared in the methods that have both. The methods disagree on it if two put it in opposite orders, each by more than any stated margin, and it's otherwise too close to tell if one is within that margin. Signs are counted likewise. A percentage is null where the mean size is within the margin. Agreement between methods doesn't show that they're right.", "quantities": [{"quantity": "the polar phase's static permittivity normal to the film", "methods_and_checks": ["DFT, for one domain at 0 K, from structures that the learned potential PET-MAD proposed. Each functional has its own relaxations. Against measurements, the static permittivity of stress-free cells in r²SCAN+rVV10 had errors of −31 to +145% (8 values) in HfO2 and its alloys and −11 to +27% (6 values) in ZrO2 and its alloys."], "members": [{"member": "n = 0 (Hf16Zr16O64)", "r²SCAN+rVV10": 23.0, "r²SCAN": 23.8, "PBEsol": 24.4, "LDA": 22.9}, {"member": "n = 1 (Zr16Hf15CaO63)", "r²SCAN+rVV10": 23.8, "r²SCAN": 24.6, "PBEsol": 25.2, "LDA": 23.8}, {"member": "n = 2 (Hf15Zr15Ca2O62)", "r²SCAN+rVV10": 24.2, "r²SCAN": 25.5, "PBEsol": 25.8, "LDA": 24.6}], "agreement": {"margin": 0.2, "all methods": {"on_each_member's_sign": {"agree": 3, "disagree": 0}, "on_each_pair's_order": {"agree": 3, "disagree": 0}}, "r²SCAN against r²SCAN+rVV10": {"on_each_member's_sign": {"agree": 3, "disagree": 0}, "on_each_pair's_order": {"agree": 3, "disagree": 0}, "mean_difference": 0.967, "mean_absolute_difference_as_percent_of_the_mean_size": 4.1, "mean_absolute_difference_in_changes_between_members_as_percent_of_their_mean_size": 41.7}, "PBEsol against r²SCAN+rVV10": {"on_each_member's_sign": {"agree": 3, "disagree": 0}, "on_each_pair's_order": {"agree": 3, "disagree": 0}, "mean_difference": 1.47, "mean_absolute_difference_as_percent_of_the_mean_size": 6.2, "mean_absolute_difference_in_changes_between_members_as_percent_of_their_mean_size": 16.7}, "LDA against r²SCAN+rVV10": {"on_each_member's_sign": {"agree": 3, "disagree": 0}, "on_each_pair's_order": {"agree": 3, "disagree": 0}, "mean_difference": 0.1, "mean_absolute_difference_as_percent_of_the_mean_size": 0.7, "mean_absolute_difference_in_changes_between_members_as_percent_of_their_mean_size": 41.7}}}, {"quantity": "the polar phase's e33, in C/m²", "methods_and_checks": ["DFT, for one domain at 0 K, from structures that the learned potential PET-MAD proposed. Each functional has its own relaxations. Signs are for an axis along the polarisation, as counted from the fluorite structure. This quantity wasn't checked against measurements in HfO2 or ZrO2."], "members": [{"member": "n = 0 (Hf16Zr16O64)", "r²SCAN+rVV10": -1.94, "r²SCAN": -1.72, "PBEsol": -1.85, "LDA": -2.11}, {"member": "n = 1 (Zr16Hf15CaO63)", "r²SCAN+rVV10": -1.89, "r²SCAN": -1.61, "PBEsol": -1.76, "LDA": -2.09}, {"member": "n = 2 (Hf15Zr15Ca2O62)", "r²SCAN": -1.54, "PBEsol": -1.67, "LDA": -2.06}]}, {"quantity": "the polar phase's d33 with its plane clamped, in pm/V", "methods_and_checks": ["DFT, for one domain at 0 K, from structures that the learned potential PET-MAD proposed. Each functional has its own relaxations. Signs are for an axis along the polarisation, as counted from the fluorite structure. This quantity wasn't checked against measurements in HfO2 or ZrO2."], "members": [{"member": "n = 0 (Hf16Zr16O64)", "r²SCAN+rVV10": -3.1, "r²SCAN": -3.34, "PBEsol": -3.06, "LDA": -2.74}, {"member": "n = 1 (Zr16Hf15CaO63)", "r²SCAN+rVV10": -3.8, "r²SCAN": -4.07, "PBEsol": -3.75, "LDA": -3.43}, {"member": "n = 2 (Hf15Zr15Ca2O62)", "r²SCAN": -5.83, "PBEsol": -4.98, "LDA": -4.34}]}, {"quantity": "the tetragonal phase's static permittivity normal to the film, with its fourfold axis at about 55° to the film's normal", "methods_and_checks": ["DFT, for one domain at 0 K, from structures that the learned potential PET-MAD proposed. Each functional has its own relaxations. Against measurements, the static permittivity of stress-free cells in r²SCAN+rVV10 had errors of −31 to +145% (8 values) in HfO2 and its alloys and −11 to +27% (6 values) in ZrO2 and its alloys."], "members": [{"member": "n = 0 (Hf16Zr16O64)", "note": "In every method the tetragonal cell has distorted with the cell's own period, and only 0% of the Hf and Zr that could have eight bonds keep them. That can halve its permittivity.", "r²SCAN+rVV10": 19.4, "r²SCAN": 19.0, "PBEsol": 19.4, "LDA": 20.4}, {"member": "n = 1 (Zr16Hf15CaO63)", "note": "In every method the tetragonal cell has distorted with the cell's own period, and only 37 to 41% of the Hf and Zr that could have eight bonds keep them. That can halve its permittivity.", "r²SCAN+rVV10": 28.9, "r²SCAN": 30.4, "PBEsol": 29.9, "LDA": 29.0}, {"member": "n = 2 (Hf15Zr15Ca2O62)", "note": "In every method the tetragonal cell has distorted with the cell's own period, and only 22 to 36% of the Hf and Zr that could have eight bonds keep them. That can halve its permittivity.", "r²SCAN+rVV10": 26.4, "r²SCAN": 27.3, "PBEsol": 27.4, "LDA": 29.2}], "agreement": {"margin": 0.3, "all methods": {"on_each_member's_sign": {"agree": 3, "disagree": 0}, "on_each_pair's_order": {"agree": 2, "disagree": 0, "too_close_to_tell": 1}}, "r²SCAN against r²SCAN+rVV10": {"on_each_member's_sign": {"agree": 3, "disagree": 0}, "on_each_pair's_order": {"agree": 3, "disagree": 0}, "mean_difference": 0.667, "mean_absolute_difference_as_percent_of_the_mean_size": 3.7, "mean_absolute_difference_in_changes_between_members_as_percent_of_their_mean_size": 20.0}, "PBEsol against r²SCAN+rVV10": {"on_each_member's_sign": {"agree": 3, "disagree": 0}, "on_each_pair's_order": {"agree": 3, "disagree": 0}, "mean_difference": 0.667, "mean_absolute_difference_as_percent_of_the_mean_size": 2.7, "mean_absolute_difference_in_changes_between_members_as_percent_of_their_mean_size": 10.5}, "LDA against r²SCAN+rVV10": {"on_each_member's_sign": {"agree": 3, "disagree": 0}, "on_each_pair's_order": {"agree": 2, "disagree": 0, "too_close_to_tell": 1}, "mean_difference": 1.3, "mean_absolute_difference_as_percent_of_the_mean_size": 5.2, "mean_absolute_difference_in_changes_between_members_as_percent_of_their_mean_size": 28.4}}}]}